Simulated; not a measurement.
{"formula": "Au14GaSb", "space_group": "Amm2", "property": "Mössbauer parameters", "of": {"nucleus": "121Sb"}, "method": {"name": "r²SCAN", "program": "dft", "known_error": "In our tests its isomer shifts missed 16 measured ones by 0.5 mm/s on average, and its quadrupole couplings missed 83 measured ones of various elements, three of them Sb's, by 10% in the median."}, "notes": ["The parameters are for atoms at rest. Velocities are for the γ ray of 37.13 keV. The coupling is eQVzz, for the ground level's tabulated quadrupole moment Q of −543 mb (Stone, IAEA, INDC(NDS)-0833, 2021).", "The isomer shift is against InSb, from the density at the nucleus by a straight line that is fitted to the measured shifts of 16 sites. In our tests that line put InSb itself at +0.47 mm/s, and not at zero. How well it ranks similar crystals hasn't been tested.", "Spin–orbit coupling is left out, which can move the gradients at and beside Au and Sb. In our tests it moved some heavy elements' by next to nothing, and Bi's in Bi₂Se₃ by over half.", "Where the asymmetry is near 1, the signs and Vzz's axis say little."], "caution": "Some of these results are doubtful; see the notes after them.", "values": {"sites": {"Sb": {"isomer_shift_mm_per_s": -3.45, "quadrupole_coupling_mm_per_s": 3.1, "Vzz_1e21_V_per_m2": -7.07, "asymmetry": 0.97, "Vzz_axis": "along b"}}}, "structure": {"cell": {"a": 9.114, "b": 7.17, "c": 8.921}, "sites": [["Au", "2a", 0, 0, 0], ["Au", "2a", 0, 0, 0.4664], ["Au", "4c", 0.2325, 0, 0.2289], ["Au", "4c", 0.2687, 0, 0.7313], ["Au", "4d", 0, 0.2186, 0.7331], ["Au", "4e", 0.5, 0.2067, 0.1464], ["Au", "8f", 0.2379, 0.2494, 0.9779], ["Ga", "2b", 0.5, 0, 0.8947], ["Sb", "2b", 0.5, 0, 0.4309]], "relaxed_in": "r²SCAN", "starting_structure": "a calculated one from the Alexandria database"}, "ground_state": {"method": "r²SCAN", "program": "dft", "energy_above_hull_meV_per_atom": 63, "magnetic_order": "none"}, "notes_on_the_results": {"notes": ["At Sb, a coarser mesh of k-points changes the quadrupole coupling by 0.21 mm/s.", "By Löwdin's projections, Sb's valence shell holds 1.86 s and 3.42 p electrons, of which the p orbital along the axis of Vzz holds 1.13 electrons, and the two across it 1.14 each on average. These counts move charge from anions to cations, so they compare only between sites with like neighbours, and to about 0.03 electron. In our tests an imbalance of under 0.2 electron followed the gradient poorly. In a few test crystals an s electron was worth about −19 mm/s of shift, and a p electron +1.", "The remaining notes are on the crystal's structure and ground state.", "The crystal's relaxation moved far from the starting structure."]}, "run_times": {"this_property": ["r²SCAN single point with electric field gradients, 2 runs (16 atoms): 33 s (294 k-points) and 72 s (648 k-points) on 16 vCPUs (Intel Xeon).", "r²SCAN single point (16 atoms, 810 k-points): 2.5 min on 16 vCPUs (Intel Xeon).", "Together these used 69 vCPU-minutes."]}}